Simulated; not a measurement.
{"formula": "Lu5Pd2In4", "space_group": "Pbam", "property": "plasma frequency and Fermi velocity", "method": {"name": "r²SCAN", "program": "The DFT code and BoltzTraP2 26.3.1", "known_error": "In our tests on 28 metals, its plasma frequencies missed the measured ones by 13% in the median and were mostly too high, most of all in the magnets Fe and FeSn, at 1.7 and 2.6 times the measured."}, "notes": ["BoltzTraP2 interpolated the bands from 528 irreducible k-points. The sums over the Fermi surface are at 300 K, without spin–orbit coupling. The plasma frequency is Drude's, unscreened. All electrons are taken to have one mean free path λ, which isn't calculated. Correlations that make electrons heavier are left out."], "structure": {"cell": {"a": 7.915, "b": 17.894, "c": 3.553}, "sites": [["Lu", "2a", 0, 0, 0], ["Lu", "4g", 0.1192, 0.4172, 0], ["Lu", "4g", 0.2449, 0.2195, 0], ["Pd", "4h", 0.0299, 0.3044, 0.5], ["In", "4h", 0.0765, 0.8508, 0.5], ["In", "4h", 0.208, 0.5673, 0.5]], "relaxed_in": "r²SCAN", "starting_structure": "a calculated one from the Materials Project"}, "values": {"plasma_frequency_eV": 3.17, "rms_fermi_velocity_1e5_m_per_s": 4.19, "resistivity_times_mean_free_path_1e-16_ohm_m2": 22.6, "lowest_plasma_frequency_eV": 1.98, "highest_plasma_frequency_eV": 4.44, "resistivity_times_mean_free_path_along_best_axis_1e-16_ohm_m2": 13.2, "resistivity_times_mean_free_path_along_worst_axis_1e-16_ohm_m2": 44.9}, "ground_state": {"method": "r²SCAN", "program": "dft", "energy_above_hull_meV_per_atom": 0, "magnetic_order": "none"}, "notes_on_the_results": {"notes": ["The plasma frequency is 4.44 eV along c, 2.54 along a and 1.98 along b, with a root mean square of 3.17. On their own k-mesh, these sums have 0.50 states per eV and atom at the Fermi level.", "The resistivity times λ is 13.2 × 10⁻¹⁶ Ω m² along c, 28.7 along a and 44.9 along b, with a harmonic mean of 22.6."]}, "run_times": {"this_property": ["r²SCAN single point with band energies, 8 runs (22 atoms, 96 k-points): from 27 s (bands at 42 k-points) to 2.5 min (bands at 320 k-points) on 16 vCPUs (AMD EPYC), summing to 12 min.", "BoltzTraP2, band interpolation and Boltzmann transport, 4 runs (22 atoms, 14 bands): from 3 s (42 irreducible k-points) to 5 s (528 irreducible k-points) on 4 vCPUs (AMD EPYC), summing to 16 s.", "Together these used 3.2 vCPU-hours."]}}